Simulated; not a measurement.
{"material": "ScSb on 3C-SiC(110)", "family": "contacts to silicon carbide", "design": {"semiconductor": "3C-SiC", "face": "(110)", "contact": "ScSb"}, "name": "ScSb on 3C-SiC(110)", "semiconductor": "3C-SiC", "semiconductor_face": "(110)", "contact": "ScSb", "contact_structure": "relaxed from COD 1527139", "contact_space_group": "Fm-3m", "spin": "none, so any magnetic order is left out", "terminating_element": null, "segregated_element": null, "method": "Periodic cells of alternating semiconductor and contact, each with two interfaces and its own orientation of the contact, which takes the strain. The learned potential PET-MAD chose each cell's endings and arrangement. Our DFT code then relaxed all but the semiconductor's middle in r²SCAN (PAW, 480 eV). A barrier joins r²SCAN's Fermi level to the bulk's HSE06 band edges through the electrostatic potential in that middle, with spin–orbit coupling in the valence edge. It and the interface energy are means of the cell's two interfaces. The interface energy is against the bulk semiconductor and the strained contact, whose strain energy is the learned potential's, at the chemical potentials given, which are in the middle of any range that is left free, and against the pure element for any added atoms. That with no reservoir has each cell at the potentials that favour it least, of those that the two crystals allow. A relaxation has settled once its forces are under 0.12 eV/Å and the next step promises under 0.03 eV, or once they are under 0.35 eV/Å and two steps have gained under 0.03 eV.", "check_against_measurements": {"summary": "This method failed its comparison with measurements on such contacts. Against 8 published barriers of cleanly laid or reacted contacts on bare 6H-SiC, it was 0.39 eV off (root mean square), and 0.18 eV too high on average. Seven more, on oxygen-covered 3C-SiC, were 0.71 eV too low. Over all 15, the difference between two contacts was 0.51 eV off, which is worse than the 0.41 eV of predicting none, and had the right sign in only 12 of 23 pairs that differ by 0.2 eV or more. Most compounds, and interface energies, are unchecked. The calculated gaps are 0.11 to 0.14 eV under the measured ones in Hara's thesis (Kyoto University). So these values are this method's, and aren't known to be a real contact's.", "properties": {}}, "notes": ["every interface is clean and at 0 K; the search lets the outer 3 to 4 Å of each crystal mix, which for a reactive metal can take up most or all of the contact, as that may be only 11 Å thick", "the search is short and can miss the lowest arrangement, and the barriers have no image lowering or band bending", "the k-mesh is shifted to leave out the zone's centre, so states at a band's very edge aren't sampled; a negative barrier means that the Fermi level lies in the band, and its size is rough", "VASP supplied the band edges' small steps from the k-mesh to the true extrema, and the spin–orbit shift"], "electron_barrier_eV": 0.61, "hole_barrier_eV": 1.61, "hse06_band_gap_eV": 2.22, "interface_energy_J_per_m2": 2.45, "interface_energy_with_no_reservoir_J_per_m2": 2.59, "values_are": "means over the cells", "cells_without_a_result": 0, "barrier_standard_error_eV": 0.19, "barrier_standard_error_is": "from the 0.27 eV by which such a contact's cells usually scatter", "chemical_potentials_against_the_elements_eV": {"Si": -0.36, "C": -0.36, "Sc": -1.14, "Sb": -1.14}, "cells": [{"contact_face": "(110)", "contact_strains_percent": [4.7, 4.7], "area_angstrom2": 53.6, "formula": "C48Sb14Sc14Si48", "electron_barrier_eV": 0.64, "hole_barrier_eV": 1.58, "interface_energy_J_per_m2": 2.33, "k_mesh": [4, 4, 1], "largest_force_eV_per_angstrom": 0.077, "relaxation_settled": true, "thickest_mixed_layer_angstrom": 0.0, "contact_atoms": 28, "contact_atoms_over_3.6_angstrom_from_the_semiconductors": 20, "structure_from_the_learned_potential": {"lattice_angstrom": [[6.157, 4.354, 0.0], [-6.157, 4.354, 0.0], [-1.549, 2.17, 32.74]], "species": ["Sc", "Sc", "Sb", "Sb", "Sc", "Sc", "Sb", "Sb", "C", "C", "Si", "Si", "Si", "Si", "C", "C", "Si", "Si", "C", "C", "C", "C", "Si", "Si", "Si", "C", "Si", "C", "Si", "C", "Si", "C", "Si", "C", "Si", "C", "Si", "C", "Si", "C", "Si", "C", "Si", "C", "Si", "C", "Si", "C", "Si", "C", "Si", "C", "Si", "C", "Si", "C", "Si", "C", "Si", "C", "Si", "C", "Si", "C", "Si", "C", "Si", "C", "Si", "C", "Si", "C", "Si", "C", "Si", "C", "Si", "C", "Si", "C", "Si", "C", "Si", "C", "Si", "C", "Si", "C", "Si", "Si", "C", "C", "C", "C", "Si", "Si", "C", "C", "Si", "Si", "Si", "Si", "C", "C", "Sb", "Sb", "Sc", "Sc", "Sb", "Sb", "Sc", "Sc", "Sc", "Sc", "Sb", "Sb", "Sc", "Sc", "Sb", "Sb", "Sc", "Sc", "Sb", "Sb"], "cartesian_positions_angstrom": [[-2.474, 2.608, -12.452], [3.684, 2.608, -12.452], [0.564, 2.49, -12.343], [0.564, 6.844, -12.342], [0.3, 4.588, -10.385], [0.3, 0.234, -10.385], [3.407, 4.624, -10.195], [-2.75, 4.624, -10.195], [-0.011, 7.608, -8.532], [-0.011, 3.254, -8.532], [1.515, 6.538, -8.49], [1.516, 2.184, -8.49], [-1.544, 2.204, -8.422], [-1.544, 6.556, -8.421], [3.077, 3.262, -8.43], [-3.081, 3.262, -8.43], [0.002, 4.336, -6.968], [0.002, 8.69, -6.969], [1.541, 5.437, -6.942], [-4.616, 5.437, -6.942], [-1.539, 5.43, -6.922], [4.618, 5.43, -6.923], [3.074, 4.358, -6.904], [-3.083, 4.359, -6.905], [1.535, 6.53, -5.389], [0.001, 3.269, -5.402], [-1.532, 6.534, -5.379], [-3.079, 3.259, -5.387], [-1.533, 2.18, -5.38], [3.078, 3.258, -5.386], [1.535, 2.176, -5.389], [0.002, 7.624, -5.403], [-3.079, 4.354, -3.848], [1.539, 5.442, -3.848], [0.0, 0.0, -3.848], [-1.539, 5.442, -3.848], [0.0, 4.354, -3.848], [-1.539, 1.088, -3.848], [3.079, 4.354, -3.848], [1.539, 1.088, -3.848], [-1.539, 6.531, -2.309], [-3.079, 3.265, -2.309], [1.539, 2.177, -2.309], [0.0, 7.619, -2.309], [1.539, 6.531, -2.309], [0.0, 3.265, -2.309], [-1.539, 2.177, -2.309], [3.079, 3.265, -2.309], [-6.157, 4.354, -0.77], [-1.539, 5.442, -0.77], [3.079, 4.354, -0.77], [1.539, 1.088, -0.77], [-3.079, 4.354, -0.77], [1.539, 5.442, -0.77], [0.0, 4.354, -0.77], [-1.539, 1.088, -0.77], [1.539, 2.177, 0.77], [0.0, 7.619, 0.77], [-1.539, 2.177, 0.77], [3.079, 3.265, 0.77], [-1.539, 6.531, 0.77], [-3.079, 3.265, 0.77], [1.539, 6.531, 0.77], [0.0, 3.265, 0.77], [3.079, 4.354, 2.309], [1.539, 1.088, 2.309], [0.0, 4.354, 2.309], [-1.539, 1.088, 2.309], [-6.157, 4.354, 2.309], [-1.539, 5.442, 2.309], [-3.079, 4.354, 2.309], [1.539, 5.442, 2.309], [-1.539, 2.177, 3.848], [3.079, 3.265, 3.848], [1.539, 6.531, 3.848], [0.0, 3.265, 3.848], [1.539, 2.177, 3.848], [0.0, 7.619, 3.848], [-1.539, 6.531, 3.848], [-3.079, 3.265, 3.848], [-0.004, 4.353, 5.389], [-1.538, 1.092, 5.402], [-3.072, 4.356, 5.38], [1.539, 5.435, 5.385], [3.085, 4.356, 5.38], [-4.618, 5.435, 5.386], [-0.004, -0.0, 5.389], [-1.538, 5.446, 5.403], [1.535, 2.181, 6.903], [1.535, 6.535, 6.902], [3.078, 3.252, 6.924], [-3.079, 3.252, 6.923], [0.001, 3.258, 6.941], [0.001, 7.612, 6.941], [-1.539, 2.158, 6.97], [-1.539, 6.512, 6.97], [1.538, 1.084, 8.428], [1.537, 5.438, 8.428], [-3.084, 4.377, 8.422], [3.072, 4.378, 8.423], [-0.02, 4.362, 8.483], [-0.02, 0.008, 8.483], [-1.55, 5.424, 8.534], [4.606, 5.424, 8.534], [1.841, 2.451, 10.193], [1.841, 6.805, 10.193], [-1.266, 2.423, 10.378], [-1.266, 6.777, 10.378], [5.179, 4.672, 12.333], [-0.978, 4.672, 12.333], [-4.008, 4.778, 12.437], [2.15, 4.778, 12.436], [-1.039, 6.864, 14.362], [-1.039, 2.51, 14.362], [2.046, 6.913, 14.348], [2.046, 2.56, 14.348], [2.076, 4.727, 16.362], [-4.081, 4.727, 16.362], [5.152, 4.69, 16.366], [-1.005, 4.69, 16.366], [-1.037, 6.86, 18.365], [-1.037, 2.506, 18.365], [2.047, 6.912, 18.38], [2.047, 2.558, 18.38]]}, "structure_relaxed_in_r2scan": {"lattice_angstrom": [[6.157, 4.354, 0.0], [-6.157, 4.354, 0.0], [-1.552, 2.189, 32.679]], "species": ["Sc", "Sc", "Sb", "Sb", "Sc", "Sc", "Sb", "Sb", "C", "C", "Si", "Si", "Si", "Si", "C", "C", "Si", "Si", "C", "C", "C", "C", "Si", "Si", "Si", "C", "Si", "C", "Si", "C", "Si", "C", "Si", "C", "Si", "C", "Si", "C", "Si", "C", "Si", "C", "Si", "C", "Si", "C", "Si", "C", "Si", "C", "Si", "C", "Si", "C", "Si", "C", "Si", "C", "Si", "C", "Si", "C", "Si", "C", "Si", "C", "Si", "C", "Si", "C", "Si", "C", "Si", "C", "Si", "C", "Si", "C", "Si", "C", "Si", "C", "Si", "C", "Si", "C", "Si", "C", "Si", "Si", "C", "C", "C", "C", "Si", "Si", "C", "C", "Si", "Si", "Si", "Si", "C", "C", "Sb", "Sb", "Sc", "Sc", "Sb", "Sb", "Sc", "Sc", "Sc", "Sc", "Sb", "Sb", "Sc", "Sc", "Sb", "Sb", "Sc", "Sc", "Sb", "Sb"], "cartesian_positions_angstrom": [[-2.542, 2.558, -12.412], [3.615, 2.558, -12.412], [0.539, 2.431, -12.331], [0.539, 6.785, -12.331], [0.56, 4.506, -10.324], [0.56, 0.152, -10.324], [3.619, 4.578, -10.2], [-2.538, 4.578, -10.2], [0.006, 7.616, -8.495], [0.007, 3.263, -8.494], [1.523, 6.503, -8.532], [1.523, 2.149, -8.532], [-1.519, 2.227, -8.4], [-1.519, 6.58, -8.4], [3.097, 3.26, -8.459], [-3.061, 3.261, -8.459], [0.014, 4.34, -6.952], [0.013, 8.692, -6.953], [1.553, 5.437, -6.93], [-4.607, 5.438, -6.93], [-1.532, 5.433, -6.923], [4.626, 5.435, -6.923], [3.077, 4.362, -6.918], [-3.082, 4.362, -6.918], [1.539, 6.528, -5.393], [0.004, 3.266, -5.39], [-1.531, 6.534, -5.382], [-3.076, 3.26, -5.389], [-1.532, 2.181, -5.382], [3.083, 3.26, -5.389], [1.54, 2.175, -5.393], [0.004, 7.62, -5.39], [-3.079, 4.354, -3.848], [1.539, 5.442, -3.848], [0.0, 0.0, -3.848], [-1.539, 5.442, -3.848], [0.0, 4.354, -3.848], [-1.539, 1.088, -3.848], [3.079, 4.354, -3.848], [1.539, 1.088, -3.848], [-1.539, 6.531, -2.309], [-3.079, 3.265, -2.309], [1.539, 2.177, -2.309], [0.0, 7.619, -2.309], [1.539, 6.531, -2.309], [0.0, 3.265, -2.309], [-1.539, 2.177, -2.309], [3.079, 3.265, -2.309], [-6.157, 4.354, -0.77], [-1.539, 5.442, -0.77], [3.079, 4.354, -0.77], [1.539, 1.088, -0.77], [-3.079, 4.354, -0.77], [1.539, 5.442, -0.77], [0.0, 4.354, -0.77], [-1.539, 1.088, -0.77], [1.539, 2.177, 0.77], [0.0, 7.619, 0.77], [-1.539, 2.177, 0.77], [3.079, 3.265, 0.77], [-1.539, 6.531, 0.77], [-3.079, 3.265, 0.77], [1.539, 6.531, 0.77], [0.0, 3.265, 0.77], [3.079, 4.354, 2.309], [1.539, 1.088, 2.309], [0.0, 4.354, 2.309], [-1.539, 1.088, 2.309], [-6.157, 4.354, 2.309], [-1.539, 5.442, 2.309], [-3.079, 4.354, 2.309], [1.539, 5.442, 2.309], [-1.539, 2.177, 3.848], [3.079, 3.265, 3.848], [1.539, 6.531, 3.848], [0.0, 3.265, 3.848], [1.539, 2.177, 3.848], [0.0, 7.619, 3.848], [-1.539, 6.531, 3.848], [-3.079, 3.265, 3.848], [0.0, 4.351, 5.394], [-1.535, 1.089, 5.39], [-3.07, 4.357, 5.382], [1.543, 5.436, 5.389], [3.086, 4.357, 5.382], [-4.614, 5.437, 5.389], [0.001, -0.003, 5.394], [-1.535, 5.443, 5.39], [1.537, 2.185, 6.918], [1.537, 6.539, 6.918], [3.087, 3.257, 6.924], [-3.07, 3.257, 6.923], [0.013, 3.261, 6.931], [0.013, 7.615, 6.931], [-1.525, 2.162, 6.953], [-1.525, 6.516, 6.953], [1.559, 1.082, 8.458], [1.558, 5.437, 8.458], [-3.056, 4.404, 8.4], [3.1, 4.404, 8.4], [-0.014, 4.326, 8.532], [-0.015, -0.028, 8.532], [-1.53, 5.439, 8.495], [4.626, 5.439, 8.495], [2.077, 2.401, 10.199], [2.077, 6.755, 10.199], [-0.982, 2.33, 10.324], [-0.982, 6.684, 10.324], [5.15, 4.614, 12.332], [-1.008, 4.613, 12.332], [-4.09, 4.745, 12.416], [2.067, 4.745, 12.416], [-1.005, 6.824, 14.341], [-1.005, 2.47, 14.341], [2.078, 6.874, 14.332], [2.078, 2.521, 14.332], [2.069, 4.709, 16.342], [-4.088, 4.709, 16.342], [5.148, 4.651, 16.341], [-1.01, 4.651, 16.341], [-1.008, 6.826, 18.342], [-1.008, 2.473, 18.342], [2.075, 6.876, 18.351], [2.075, 2.523, 18.351]]}}, {"contact_face": "(100)", "contact_strains_percent": [4.7, -1.3], "area_angstrom2": 53.6, "formula": "C46Sb14Sc15Si48", "electron_barrier_eV": 0.59, "hole_barrier_eV": 1.64, "interface_energy_J_per_m2": 2.58, "rough_electron_barriers_at_the_semiconductors_upper_and_lower_faces_from_the_field_in_its_middle_eV": [0.26, 0.92], "k_mesh": [6, 4, 1], "largest_force_eV_per_angstrom": 0.111, "relaxation_settled": true, "thickest_mixed_layer_angstrom": 0.0, "contact_atoms": 29, "contact_atoms_over_3.6_angstrom_from_the_semiconductors": 18, "structure_from_the_learned_potential": {"lattice_angstrom": [[-6.157, 0.0, 0.0], [-3.079, -8.707, 0.0], [-2.236, 0.148, 32.94]], "species": ["Sb", "Sb", "Sb", "Sc", "Sc", "Sc", "Sc", "Sc", "Sc", "Sb", "Sb", "Sb", "Si", "C", "C", "Si", "Si", "Si", "Si", "C", "Si", "C", "C", "Si", "C", "Si", "Si", "C", "Si", "C", "Si", "C", "Si", "C", "Si", "C", "Si", "C", "Si", "C", "Si", "C", "Si", "C", "Si", "C", "Si", "C", "Si", "C", "Si", "C", "Si", "C", "Si", "C", "Si", "C", "Si", "C", "Si", "C", "Si", "C", "Si", "C", "Si", "C", "Si", "C", "Si", "C", "Si", "C", "Si", "C", "Si", "C", "Si", "C", "Si", "C", "Si", "C", "Si", "C", "Si", "C", "Si", "C", "Si", "Si", "C", "C", "Si", "Si", "C", "C", "Si", "Si", "C", "C", "C", "Si", "Si", "C", "Sb", "Sc", "Sb", "Sc", "Sc", "Sb", "Sb", "Sc", "Sc", "Sc", "Sb", "Sc", "Sc", "Sc", "Sb", "Sb", "Sb"], "cartesian_positions_angstrom": [[-5.406, -7.799, -13.818], [-5.42, -1.994, -13.776], [-2.515, -4.874, -13.628], [-2.32, -1.998, -13.738], [-5.612, -4.908, -13.613], [-8.46, -7.765, -13.651], [-5.326, -7.802, -10.984], [-5.547, -1.939, -10.923], [-2.875, -4.925, -10.669], [-2.478, -2.023, -10.7], [-8.379, -7.822, -10.645], [-5.873, -4.786, -10.551], [-4.58, -6.571, -8.48], [-3.085, -5.436, -8.481], [-6.16, -5.524, -8.454], [-7.745, -6.506, -8.396], [-5.222, -1.866, -8.315], [-1.605, -1.865, -8.245], [-3.156, -4.305, -7.02], [-4.722, -3.199, -6.973], [-6.21, -4.324, -6.983], [-7.602, -7.672, -6.946], [-1.611, -3.247, -6.951], [-2.938, -0.088, -6.948], [-4.518, -7.651, -6.923], [-6.056, -0.057, -6.879], [-7.683, -6.522, -5.4], [-6.161, -1.108, -5.342], [-4.599, -6.522, -5.401], [-3.08, -1.108, -5.376], [-4.632, -2.186, -5.383], [-6.154, -5.429, -5.424], [-1.551, -2.189, -5.366], [-3.08, -5.412, -5.426], [-6.157, -4.354, -3.848], [-7.696, -7.619, -3.848], [-3.079, -4.354, -3.848], [-4.618, -7.619, -3.848], [-3.079, 0.0, -3.848], [-4.618, -3.265, -3.848], [0.0, 0.0, -3.848], [-1.539, -3.265, -3.848], [-4.618, -2.177, -2.309], [-6.157, -5.442, -2.309], [-1.539, -2.177, -2.309], [-3.079, -5.442, -2.309], [-4.618, -6.531, -2.309], [-3.079, -1.088, -2.309], [-7.696, -6.531, -2.309], [-6.157, -1.088, -2.309], [-3.079, 0.0, -0.77], [-4.618, -3.265, -0.77], [0.0, 0.0, -0.77], [-1.539, -3.265, -0.77], [-3.079, -4.354, -0.77], [-4.618, -7.619, -0.77], [-6.157, -4.354, -0.77], [-7.696, -7.619, -0.77], [-4.618, -6.531, 0.77], [-3.079, -1.088, 0.77], [-7.696, -6.531, 0.77], [-6.157, -1.088, 0.77], [-1.539, -2.177, 0.77], [-3.079, -5.442, 0.77], [-4.618, -2.177, 0.77], [-6.157, -5.442, 0.77], [-3.079, -4.354, 2.309], [-4.618, -7.619, 2.309], [-6.157, -4.354, 2.309], [-7.696, -7.619, 2.309], [0.0, 0.0, 2.309], [-1.539, -3.265, 2.309], [-3.079, 0.0, 2.309], [-4.618, -3.265, 2.309], [-1.539, -2.177, 3.848], [-3.079, -5.442, 3.848], [-4.618, -2.177, 3.848], [-6.157, -5.442, 3.848], [-7.696, -6.531, 3.848], [-6.157, -1.088, 3.848], [-4.618, -6.531, 3.848], [-3.079, -1.088, 3.848], [0.01, 0.014, 5.374], [-1.539, -3.274, 5.381], [-3.089, 0.015, 5.374], [-4.618, -3.294, 5.38], [-6.159, -4.368, 5.394], [-7.697, -7.597, 5.394], [-3.077, -4.368, 5.393], [-4.618, -7.611, 5.418], [-1.54, -2.15, 6.889], [-4.618, -2.216, 6.897], [-6.13, -1.113, 6.89], [-3.106, -1.113, 6.891], [-7.697, -6.52, 6.957], [-4.618, -6.546, 6.994], [-6.153, -5.444, 6.98], [-3.083, -5.444, 6.98], [-9.148, -8.724, 8.391], [-6.245, -8.723, 8.391], [-1.539, -3.143, 8.4], [-4.618, -7.83, 8.463], [-7.697, -7.583, 8.47], [-2.999, -4.282, 8.488], [-6.236, -4.282, 8.49], [-4.618, -3.282, 8.488], [-4.615, -1.63, 10.106], [-7.693, -6.349, 10.404], [-4.622, -7.151, 10.536], [-1.529, -2.93, 10.536], [-4.613, -4.423, 10.76], [-7.706, -7.624, 13.166], [-1.558, -1.837, 13.282], [-4.624, -7.666, 13.38], [-4.64, -1.827, 13.36], [-7.714, -4.726, 13.569], [-4.643, -4.732, 13.549], [-1.555, -1.831, 16.237], [-7.718, -7.644, 16.165], [-4.644, -4.743, 16.414], [-4.63, -7.649, 16.322], [-7.728, -4.745, 16.422], [-4.63, -1.822, 16.273]]}, "structure_relaxed_in_r2scan": {"lattice_angstrom": [[-6.157, 0.0, 0.0], [-3.079, -8.707, 0.0], [-2.177, 0.244, 32.904]], "species": ["Sb", "Sb", "Sb", "Sc", "Sc", "Sc", "Sc", "Sc", "Sc", "Sb", "Sb", "Sb", "Si", "C", "C", "Si", "Si", "Si", "Si", "C", "Si", "C", "C", "Si", "C", "Si", "Si", "C", "Si", "C", "Si", "C", "Si", "C", "Si", "C", "Si", "C", "Si", "C", "Si", "C", "Si", "C", "Si", "C", "Si", "C", "Si", "C", "Si", "C", "Si", "C", "Si", "C", "Si", "C", "Si", "C", "Si", "C", "Si", "C", "Si", "C", "Si", "C", "Si", "C", "Si", "C", "Si", "C", "Si", "C", "Si", "C", "Si", "C", "Si", "C", "Si", "C", "Si", "C", "Si", "C", "Si", "C", "Si", "Si", "C", "C", "Si", "Si", "C", "C", "Si", "Si", "C", "C", "C", "Si", "Si", "C", "Sb", "Sc", "Sb", "Sc", "Sc", "Sb", "Sb", "Sc", "Sc", "Sc", "Sb", "Sc", "Sc", "Sc", "Sb", "Sb", "Sb"], "cartesian_positions_angstrom": [[-5.455, -7.842, -13.748], [-5.506, -2.047, -13.727], [-2.529, -4.934, -13.62], [-2.42, -2.051, -13.681], [-5.613, -4.956, -13.63], [-8.522, -7.817, -13.642], [-5.344, -7.834, -10.879], [-5.667, -1.946, -10.842], [-2.861, -4.912, -10.628], [-2.592, -2.028, -10.704], [-8.41, -7.832, -10.664], [-5.901, -4.801, -10.538], [-4.578, -6.597, -8.499], [-3.091, -5.434, -8.47], [-6.154, -5.526, -8.448], [-7.745, -6.482, -8.385], [-5.139, -1.847, -8.266], [-1.565, -1.847, -8.264], [-3.145, -4.302, -7.011], [-4.711, -3.205, -6.96], [-6.202, -4.33, -6.977], [-7.613, -7.651, -6.946], [-1.596, -3.233, -6.964], [-2.962, -0.084, -6.957], [-4.527, -7.659, -6.917], [-6.057, -0.057, -6.883], [-7.683, -6.515, -5.404], [-6.157, -1.105, -5.335], [-4.595, -6.526, -5.409], [-3.081, -1.104, -5.374], [-4.628, -2.185, -5.376], [-6.152, -5.431, -5.415], [-1.548, -2.183, -5.372], [-3.079, -5.409, -5.42], [-6.157, -4.354, -3.848], [-7.696, -7.619, -3.848], [-3.079, -4.354, -3.848], [-4.618, -7.619, -3.848], [-3.079, 0.0, -3.848], [-4.618, -3.265, -3.848], [0.0, 0.0, -3.848], [-1.539, -3.265, -3.848], [-4.618, -2.177, -2.309], [-6.157, -5.442, -2.309], [-1.539, -2.177, -2.309], [-3.079, -5.442, -2.309], [-4.618, -6.531, -2.309], [-3.079, -1.088, -2.309], [-7.696, -6.531, -2.309], [-6.157, -1.088, -2.309], [-3.079, 0.0, -0.77], [-4.618, -3.265, -0.77], [0.0, 0.0, -0.77], [-1.539, -3.265, -0.77], [-3.079, -4.354, -0.77], [-4.618, -7.619, -0.77], [-6.157, -4.354, -0.77], [-7.696, -7.619, -0.77], [-4.618, -6.531, 0.77], [-3.079, -1.088, 0.77], [-7.696, -6.531, 0.77], [-6.157, -1.088, 0.77], [-1.539, -2.177, 0.77], [-3.079, -5.442, 0.77], [-4.618, -2.177, 0.77], [-6.157, -5.442, 0.77], [-3.079, -4.354, 2.309], [-4.618, -7.619, 2.309], [-6.157, -4.354, 2.309], [-7.696, -7.619, 2.309], [0.0, 0.0, 2.309], [-1.539, -3.265, 2.309], [-3.079, 0.0, 2.309], [-4.618, -3.265, 2.309], [-1.539, -2.177, 3.848], [-3.079, -5.442, 3.848], [-4.618, -2.177, 3.848], [-6.157, -5.442, 3.848], [-7.696, -6.531, 3.848], [-6.157, -1.088, 3.848], [-4.618, -6.531, 3.848], [-3.079, -1.088, 3.848], [0.013, 0.012, 5.374], [-1.539, -3.27, 5.386], [-3.092, 0.012, 5.374], [-4.618, -3.291, 5.384], [-6.158, -4.366, 5.397], [-7.696, -7.595, 5.39], [-3.078, -4.366, 5.396], [-4.618, -7.615, 5.415], [-1.54, -2.142, 6.901], [-4.618, -2.222, 6.908], [-6.125, -1.111, 6.884], [-3.112, -1.111, 6.883], [-7.697, -6.514, 6.956], [-4.619, -6.548, 6.989], [-6.151, -5.443, 6.972], [-3.085, -5.443, 6.972], [-9.141, -8.71, 8.375], [-6.256, -8.711, 8.372], [-1.538, -3.125, 8.412], [-4.62, -7.847, 8.46], [-7.698, -7.564, 8.475], [-2.977, -4.296, 8.497], [-6.256, -4.295, 8.497], [-4.617, -3.292, 8.508], [-4.617, -1.621, 10.1], [-7.696, -6.309, 10.426], [-4.613, -7.123, 10.513], [-1.536, -2.976, 10.57], [-4.608, -4.409, 10.678], [-7.703, -7.596, 13.182], [-1.557, -1.787, 13.288], [-4.618, -7.612, 13.382], [-4.632, -1.796, 13.383], [-7.735, -4.69, 13.525], [-4.655, -4.686, 13.502], [-1.568, -1.794, 16.251], [-7.727, -7.602, 16.211], [-4.64, -4.706, 16.377], [-4.631, -7.613, 16.307], [-7.724, -4.706, 16.382], [-4.64, -1.789, 16.278]]}}], "notes_on_the_results": {"notes": ["the search could add or remove atoms at the chemical potentials given, as if from a reservoir, and the interface energy includes what that gained; had the two crystals been their only source, with pure elements left over, the same cells would give 2.59 J/m², or less if those elements reacted in turn"]}, "run_times": ["structure search with the learned potential PET-MAD, 2 runs (123 to 124 atoms): 584 to 630 s each on 16 vCPUs (AMD EPYC).", "r²SCAN relaxation in our DFT code, 2 runs (123 to 124 atoms): 105 to 135 s each on 16 vCPUs (AMD EPYC, Intel Xeon).", "r²SCAN single point in our DFT code (124 atoms): 310 s on 16 vCPUs (Intel Xeon).", "r²SCAN single point in our DFT code (123 atoms): 200 s on 16 vCPUs (Intel Xeon)."]}